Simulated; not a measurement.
{"formula": "AgPdF4", "space_group": "C2/c", "property": "Bader charges", "method": {"name": "r²SCAN, with Bader's analysis of the density", "program": "our DFT code", "known_error": "In our tests on over 100 crystals, our DFT code's and VASP's mean charges of an element differed by 0.01 e in the median, and by about 0.3 e at most, in perchlorates, where our DFT code's match a calculation with all the electrons."}, "notes": ["A Bader charge is not an oxidation state: in a salt it's usually smaller, and in an alloy it also counts how the atoms share the space.", "Our own script averages the atoms' charges, and gives any maximum of the density on a bond between two like atoms of a non-metal or metalloid to those atoms.", "The remaining notes are on the crystal's structure and ground state.", "r²SCAN can choose the wrong magnetic order, or give one to a crystal that really has none."], "caution": "The crystal's structure or ground state is in some doubt; see the notes after the results.", "values": {"mean_charges_e": {"Ag": 0.9, "Pd": 1.57, "F": -0.62}, "mean_basin_volumes_Å3": {"Ag": 18.8, "Pd": 12.9, "F": 13.0}}, "structure": {"cell": {"a": 7.368, "b": 10.86, "c": 5.586, "beta": 130.52}, "sites": [["Ag", "4e", 0, 0.1653, 0.25], ["Pd", "4e", 0, 0.5799, 0.25], ["F", "8f", 0.178, 0.2972, 0.7212], ["F", "8f", 0.203, 0.4529, 0.2636]], "relaxed_in": "r²SCAN", "starting_structure": "a calculated one from the Alexandria database"}, "ground_state": {"method": "r²SCAN", "program": "our DFT code", "energy_above_hull_meV_per_atom": 48, "magnetic_order": "antiferromagnetic"}, "notes_on_the_results": {"notes": ["The remaining notes are on the crystal's structure and ground state.", "Another structure of this formula, one from Alexandria in space group P2_1/c, lies 36 meV per atom below the crystal.", "In its magnetic order, a distortion strains the crystal by up to 0.2%, which is averaged out in the structure that is given.", "Without a U, the gap in r²SCAN of a compound with moments on an open d shell can be several times too narrow."]}, "run_times": {"this_property": ["Our DFT code, r²SCAN single point with Bader charges (24 atoms, 128 k-points, spin-polarised): 1.9 min on 16 vCPUs (Intel Xeon)."]}}